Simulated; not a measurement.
{"formula": "AcFeIrO6", "space_group": "P312", "property": "relaxed structure and formation energy", "method": {"name": "r²SCAN+U (U = 2.5 eV on Fe)", "program": "dft", "known_error": "On oxides and halides with a U in our tests, it missed measured formation enthalpies by 0.03 eV per atom and volumes by 1% on average."}, "notes": ["A learned potential took the relaxation's first steps, and DFT finished it. No distortion of lower symmetry was looked for, except any that an order of spins or orbitals brings, so the crystal may be unstable against one.", "The values with spin–orbit coupling rest on a further run, with no atom moved and the spins started along c. All the others leave it out.", "The hull is built from a list of measured and predicted phases of these elements, in the same method. Most of those were relaxed by a learned potential and then loosely by DFT, which in a few left the potential's cell as it was.", "The energies of the metals with a U, and of O₂, F₂ and Cl₂, each have a shift that is fitted to measured formation enthalpies.", "The formation energy is relative to Fe's fitted energy, fcc Ac, fcc Ir and O₂'s fitted energy.", "Our list of phases has no other structure of this formula, so none was compared.", "Actinium has no stable isotope, so this crystal is radioactive.", "Its gap is called direct or indirect in the zone of the magnetic cell, which is twice as large as the crystal's primitive cell and folds its bands.", "The magnetic orders were compared without spin–orbit coupling, which is strong on Ir, and can change which is lowest.", "r²SCAN+U can choose the wrong magnetic order, or give one to a crystal that really has none."], "caution": "Some of these results are doubtful; see the notes after them.", "values": {"formation_energy_eV_per_atom": -1.948, "energy_above_hull_meV_per_atom": 0, "band_gap_eV": 0.58, "gap_is_direct": false, "least_direct_gap_eV": 0.65, "density_g_per_cm3": 7.53, "volume_Å3_per_atom": 13.98, "magnetic_order": "antiferromagnetic", "kind_of_order_is_decided_in_this_method": true, "net_moment_μB_per_formula_unit": 0.0, "formation_energy_with_spin_orbit_eV_per_atom": -1.956, "band_gap_with_spin_orbit_eV": 0.49, "dimensions_of_bonding": 3, "is_polar": false, "nearest_neighbours_Å": {"Ir–O": 1.93, "Fe–O": 2.01, "Ac–O": 2.52}, "neighbours": {"Fe": "6 O at 2.01 Å [FeO₆ octahedron, angles 78 to 96°]", "Ac": "6 O at 2.52 Å [AcO₆ octahedron, angles 85 to 96°]", "Ir": "6 O at 1.93 Å [IrO₆ octahedron, angles 82 to 96°]", "O": "1 Ir at 1.93 Å, 1 Fe at 2.01 Å (Ir–O–Fe 100°) and 1 Ac at 2.52 Å"}, "shortest_distances_of_other_pairs_Å": {"Fe–Ir": 3.02}, "lowest_mixture_of_other_formulas": [{"formula": "FeIr2O6", "space_group": "P4_2/mnm", "share_of_atoms": 0.4, "formation_energy_eV_per_atom": -1.194, "structure_is_from": "our own calculations"}, {"formula": "AcFeO3", "space_group": "R-3c", "share_of_atoms": 0.333, "formation_energy_eV_per_atom": -2.849, "structure_is_by_analogy": true}, {"formula": "Ac2IrO6", "space_group": "P2_1/c", "share_of_atoms": 0.2, "formation_energy_eV_per_atom": -2.58, "structure_is_from": "Alexandria"}, {"formula": "O2", "share_of_atoms": 0.067}], "energy_above_that_mixture_meV_per_atom": -4}, "structure": {"cell": {"a": 5.231, "c": 5.31}, "sites": [["Fe", "1a", 0, 0, 0], ["Ac", "1d", "1/3", "2/3", 0.5], ["Ir", "1e", "2/3", "1/3", 0], ["O", "6l", 0.345, 0.0495, 0.7959]], "relaxed_in": "r²SCAN+U (U = 2.5 eV on Fe)", "before_relaxation": {"source": "a calculated one from the Alexandria database", "space_group": "P312", "cell": {"a": 5.179, "c": 5.362}, "sites": [["Fe", "1a", 0, 0, 0], ["Ac", "1d", "1/3", "2/3", 0.5], ["Ir", "1e", "2/3", "1/3", 0], ["O", "6l", 0.3323, 0.0387, 0.8001]]}}, "notes_on_the_results": {"notes": ["Through its 6 O, Fe shares edges with 3 Ir, and corners with 6 Ac. Through its 6 O, Ac shares corners with 6 Fe and 6 Ir. Through its 6 O, Ir shares edges with 3 Fe, and corners with 6 Ac.", "Occupations of the d shells' natural orbitals, out of 1 for each spin, with U = 2.5 eV on Fe: Fe, majority 1.00, 0.99 × 2, 0.98 × 2 and minority 0.26 × 2, 0.10 × 2, 0.08.", "The crystal has moments on Ir, which has no U, and in our tests on such compounds the gap in r²SCAN+U was typically a third of HSE06's."]}, "run_times": {"relaxation_and_ground_state": ["The learned potential PET-OMat, first guess at the structure, which DFT may not use (9 atoms): 13 s on 4 vCPUs (AMD EPYC).", "r²SCAN+U single point, 14 runs: from 7 s (9 atoms, 5×5×5 k-mesh, light settings) to 37 s (9 atoms, 384 k-points, spin-polarised) on 4 vCPUs (AMD EPYC), summing to 4.6 min.", "r²SCAN+U single point, 11 runs (spin-polarised): from 15 s (18 atoms, 90 k-points, light settings) to 51 s (36 atoms, 48 k-points, light settings) on 16 vCPUs (AMD EPYC), summing to 6.0 min.", "r²SCAN+U search for the lowest filling of the orbitals, 2 runs (9 atoms, 3×3×3 k-mesh, spin-polarised, light settings): 11 to 24 s each on 4 vCPUs (AMD EPYC).", "r²SCAN+U relaxation, 4 runs (spin-polarised): from 33 s (9 atoms, 150 k-points, 7 steps) to 59 s (9 atoms, 7×7×7 k-mesh, 6 steps) on 16 vCPUs (AMD EPYC), summing to 2.8 min.", "r²SCAN+U single point with band energies, 4 runs (18 atoms, spin-polarised): from 15 s (196 k-points, bands at 12 k-points) to 43 s (196 k-points, bands at 70 k-points) on 16 vCPUs (AMD EPYC), summing to 92 s.", "r²SCAN+U+SOC single point with band energies (18 atoms, 75 k-points, bands at 12 k-points): 59 s on 16 vCPUs (AMD EPYC).", "Together these used 3.4 vCPU-hours."]}}